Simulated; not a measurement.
{"formula": "As2S5", "space_group": "Fdd2", "property": "band gap under pressure", "method": {"name": "r²SCAN+rVV10, from cells of slightly less and more volume with the shape and atoms relaxed, at 0 K", "program": "dft", "known_error": "In our tests of r²SCAN on nine mostly stiff crystals without moments, the gap's dE/d ln V was on average 1.0 eV from the measured one and its dE/dP 7 meV per GPa, though a soft crystal's error per GPa can be many times that."}, "notes": ["The remaining notes are on the crystal's structure and ground state.", "The gap in r²SCAN+rVV10 is typically 20 to 30% too narrow, by our tests."], "caution": "Some of these results are doubtful; see the notes after them.", "values": {"gap_slope_with_pressure_meV_per_GPa": -228, "gap_slope_with_log_volume_eV": 2.17, "least_direct_gap_slope_with_log_volume_eV": 0.17, "hydrostatic_bulk_modulus_GPa": 9.5}, "structure": {"cell": {"a": 10.82, "b": 22.8, "c": 6.249}, "sites": [["As", "16b", 0.0808, 0.0623, 0], ["S", "8a", 0, 0, 0.2463], ["S", "16b", 0.0248, 0.1501, 0.1467], ["S", "16b", 0.0815, 0.4423, 0.2496]], "relaxed_in": "r²SCAN+rVV10", "starting_structure": "a calculated one from the Open Quantum Materials Database"}, "ground_state": {"method": "r²SCAN+rVV10", "program": "dft", "energy_above_hull_meV_per_atom": 65, "band_gap_eV": 2.29, "magnetic_order": "none"}, "notes_on_the_results": {"notes": ["With 2% less and more volume (steps of 0.02 in ln V), and the shape and atoms relaxed, the pressure changes by +0.20 and −0.18 GPa, which is a bulk modulus of 9.5 GPa. Each 1% of volume changes a by 0.40%, b by 0.12% and c by 0.49%.", "The r²SCAN+rVV10 gap changes by −46 meV when squeezed and by +41 meV when stretched, so dE/d ln V is 2.17 eV and dE/dP is −228.2 meV per GPa.", "The least direct gap changes by −4 meV when squeezed and by +2 meV when stretched, so its dE/d ln V is 0.17 eV and its dE/dP is −17.9 meV per GPa.", "A slope of under 1 eV in the volume is within the method's error, so even its sign is unsure."]}, "run_times": {"this_property": ["r²SCAN+rVV10 relaxation in a fixed cell, 8 runs (14 atoms, 96 k-points): from 13 s (4 steps) to 29 s (6 steps) on 16 vCPUs (AMD EPYC), summing to 2.5 min.", "r²SCAN+rVV10 single point with band energies, 3 runs (14 atoms, bands at 24 k-points): from 5 s (24 k-points) to 8 s (30 k-points) on 16 vCPUs (AMD EPYC), summing to 20 s.", "Together these used 45 vCPU-minutes."]}}